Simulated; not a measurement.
{"formula": "TiO2", "space_group": "I4_1/amd", "property": "point defect", "of": {"defect": "interstitial Cl"}, "method": {"name": "HSE06 supercell at one k-point, with the atoms relaxed from where r²SCAN left them after a search in PBEsol, and corrected for its size, with r²SCAN's changes of energy in a larger supercell of 144 atoms", "program": "VASP 6.6.1, with our DFT code for the band gap and the permittivities, and pydefect 0.10.1 for the correction", "known_error": "This sort of defect wasn't checked systematically, but donors' levels deeper than 0.1 eV were 0.3 eV from measured ones on average, and anion vacancies' 0.5 eV; those tests had no larger supercell and no relaxation in the hybrid. This method failed a later check on impurities of many sorts, though it would have passed without the cases in Ge. It missed 11 of 52 measured levels, and we allowed at most a fifth. With each missed one put at a band edge, it was off by 17% of the gap on average, and a guess of mid-gap by 24%. That leaves out 54 more, which it hadn't settled or hadn't been run for. Of the 33 in hosts other than Ge it missed 2, and was off by 9%, against that guess's 24%."}, "notes": ["Charges from +5 to −1 were calculated, in a supercell of 72 atoms whose images lie 9.6 Å apart. There, at one mean-value k-point, away from Γ, VASP relaxed 27 defect structures with PBEsol, and then, with r²SCAN, the best at each charge that the defect held. A relaxation stops, often at its first step in the second functional, once it is predicted to gain under 4 meV more in the first or 8 meV in the second, and that gain is counted. One that runs out of steps may have up to 50 meV left. The size correction (after Kumagai and Oba) uses a static permittivity of 27 to 57 by axis.", "Each charge's spin was chosen at a k-point that splits degenerate levels, and in PBEsol unless another came close there, so a higher one may be the true one. Only its likeliest places were calculated, so a lower one may have been missed. Only the nearest neighbours are listed, so longer bonds may be left out.", "In such a compound of Ti, HSE06's gap may be too wide as well as too narrow, and the levels' depths err with it.", "The remaining notes are on the crystal's structure and ground state.", "The gap in r²SCAN is typically 20 to 30% too narrow, by our tests."], "caution": "Some of these results are doubtful; see the notes after them.", "structure": {"origin_choice": 2, "cell": {"a": 3.778, "c": 9.583}, "sites": [["Ti", "4a", 0, 0.75, 0.125], ["O", "8e", 0, 0.25, 0.0823]], "relaxed_in": "r²SCAN", "starting_structure": "a measured one from the Crystallography Open Database"}, "values": {"host_band_gap_eV": 3.67, "stable_charges": null, "transition_levels": [{"charges": "+5/+3", "above_valence_band_eV": null, "below_conduction_band_eV": null}, {"charges": "+3/+1", "above_valence_band_eV": 1.91, "below_conduction_band_eV": 1.76}, {"charges": "+1/-1", "above_valence_band_eV": 2.41, "below_conduction_band_eV": 1.25}]}, "ground_state": {"method": "r²SCAN", "program": "our DFT code", "energy_above_hull_meV_per_atom": 0, "magnetic_order": "none"}, "notes_on_the_results": {"notes": ["VASP then relaxed the perfect cell and seven of the defect's structures in HSE06, on the same lattice. The perfect cell's atoms moved by up to 0.01 Å, which gained 0.03 eV, and the defect's structures were given the same moves beforehand. The valence-band top is the perfect cell's highest level, moved by r²SCAN's step from its k-point to the true top. The gap of 3.67 eV is HSE06's by our DFT code on r²SCAN's structure, plus the 0.03 eV by which relaxing widened it at the cell's k-point.", "The study in r²SCAN has these doubts. At a charge of +5, but for the move of the valence-band top to HSE06's, holes are bound hardly more deeply than in the perfect crystal, if at all, and may lie on the host. So that charge isn't counted. Whether a charge more positive than +3 is stable isn't known, since that turns on an energy that this method can't give. The hybrid started only from its structures, so a level beside a charge of +5 isn't settled here either.", "With r²SCAN, VASP also relaxed the states that are stable or nearly so in a larger supercell, of 144 atoms whose images lie 12.2 Å apart, and corrected them likewise. That changed their energies by +0.34 eV at +5, +0.14 eV at +4, +0.03 eV at +3, +0.02 eV at +2, 0.00 eV at +1, −0.06 eV at 0 and −0.07 eV at −1. HSE06 wasn't run in that cell, and its energies at those charges are given the same changes. A still larger cell might move a level by up to as much again, either way.", "As the Fermi level rises through the gap, the defect's charge seems to go from +5 to +3, then +1, then −1. (+5/+3) isn't settled, and came out 1.15 eV above the valence-band top and 2.52 eV below the conduction-band bottom. It takes more than one electron at once (negative U), and there the charge +4 lies 0.32 eV higher. (+3/+1) lies 1.91 eV above the valence-band top and 1.76 eV below the conduction-band bottom. It takes more than one electron at once (negative U), and there the charge +2 lies 0.64 eV higher. (+1/−1) lies 2.41 eV above the valence-band top and 1.25 eV below the conduction-band bottom. It takes more than one electron at once (negative U), and there the charge 0 lies 0.15 eV higher.", "Counting from the valence-band top, the study from r²SCAN's energies, in HSE06's gap of 3.64 eV on r²SCAN's structure, has (+5/+3) at 0.83 eV; (+3/+1) at 1.70 eV; (+1/−1) at 2.21 eV. Not all of that study's levels are settled.", "At a charge of −1, it has 2 Ti at 2.34 Å and 5 O at 2.38 to 2.81 Å, and one O atom has moved 0.9 Å away from it. At a charge of +1, it has 1 O at 1.70 Å. At a charge of +3, it has 3 O at 1.62 to 1.84 Å. At a charge of +5, it has 4 O at 1.50 to 1.78 Å, and one O atom has moved 1.0 Å towards it.", "The defect's own relaxation in HSE06 gained 0.09 eV at +5, 0.10 eV at +4, 0.15 eV at +3, 0.11 eV at +2, 0.08 eV at +1, 0.03 eV at 0 and 0.03 eV at −1.", "The following capture's numbers are only for information, and aren't settled, since one of its two states isn't counted as stable. At a charge of −1 the defect can capture a hole from the valence-band top, which frees 2.26 eV. The atoms then move, by 3.1 amu^½ Å in mass-weighted distance, and give 1.42 eV to phonons, so the emission peaks at 0.84 eV. Of that relaxation, 0.29 eV is the correction for the cell's size, mostly for the ions' polarisation beyond it. The motion and its forces are only those within the cell. By the forces that set off that motion, the phonons' mean energy is 50 meV, and so the Huang–Rhys factor is 28. That makes the band 0.63 eV wide at half its height in the cold, and 0.73 eV at 300 K. The two states' parabolas cross 0.13 eV up, which is the classical barrier to capture without light. Any error in HSE06's gap passes into these energies. This capture is at the level (0/−1), 2.26 eV above the valence-band top and 1.41 eV below the conduction-band bottom. That isn't among the levels above, since the state at a charge of 0 misses being stable by 0.15 eV where it comes nearest. In that state, with one unpaired electron and 63% of the atoms' spin on one O, it has 3 O at 2.11 to 2.49 Å and 3 Ti at 2.38 to 2.56 Å, and one O atom has moved 0.9 Å away from it.", "At a charge of +5 the correction for the cell's size is 2.0 eV. It takes the charge as a point, and hasn't been tested here at so high a charge, so what rests on that state is less sure than usual. The search stops at a charge of +5, though the defect has more electrons to lose. So a level may be missing where the Fermi level is low.", "This defect has no settled list of stable charges in HSE06 or DD-RSH-CAM, so the functionals aren't compared on those, or on whether it has donor or acceptor levels. Of the levels that can be compared, (+3/+1) differs most: r²SCAN, HSE06 and DD-RSH-CAM put it 47%, 52% and 53% of the way up their gaps, and differ by 6% of the gap. Levels that aren't settled in HSE06 or DD-RSH-CAM are left out of this comparison, and the functionals may differ more on those. These results aren't independent: each hybrid starts from r²SCAN's structures and spins and tries no other charge, and r²SCAN takes HSE06's band edges.", "Across a series of dopants between the atoms in this crystal, r²SCAN, HSE06 and DD-RSH-CAM mostly agree on the trend of the levels that all three give as values. Among 14 dopants, 55 pairs of those levels have the same charges and lie at least 5% of the gap apart in some functional, and all three put 48 of these pairs in the same order. That leaves out any level that one of them doesn't settle, on which they may agree less. On whether a dopant can turn positive, negative, both or neither anywhere in the gap, they agree for 9 of the 9 whose stable charges all three give."]}, "run_times": {"this_property": ["Our DFT code, r²SCAN single point (6 atoms, 147 k-points): 3 s on 4 vCPUs (AMD EPYC).", "Our DFT code, HSE06 single point with band energies (6 atoms, 147 k-points, bands at 5 k-points): 23 s on 16 vCPUs (AMD EPYC).", "Our DFT code, r²SCAN single point with band energies (6 atoms, 243 k-points, bands at 4 k-points): 7 s on 4 vCPUs (AMD EPYC).", "Our DFT code, r²SCAN DFPT Γ-point phonons, permittivity and Born charges with their ground state (6 atoms, 200 k-points, further k-points of its own for the field's response): 23 s on 4 vCPUs (Intel Xeon).", "pydefect, finite-size charge corrections, 44 runs: 1 to 3 s each on 4 vCPUs, summing to 94 s.", "Its runs, timed or not, include those on the perfect crystal, and the semilocal search for the defect's structures."]}}